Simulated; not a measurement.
{"formula": "TaSbF10", "space_group": "P-1", "property": "Seebeck coefficient against doping and temperature", "of": {"carriers": "holes"}, "method": {"name": "Boltzmann equation at a constant relaxation time, on r²SCAN's bands with spin–orbit coupling and without rVV10", "program": "The DFT code and BoltzTraP2 26.3.1", "known_error": "In our only tests with gaps over 1 eV in r²SCAN, on three oxides and TiCoSb, whose gaps reach 2.2 eV, it fell short of all 14 measured coefficients, typically by a third. Our checks add no k-points between the lines that a note describes, so a value can occasionally be off by several times what they show, above all where many bands cross near an edge, as in a supercell."}, "notes": ["Each mass is that of one parabolic band with as many holes and the same conductivity or Seebeck coefficient.", "The values without an axis are for grains of all orientations side by side. In so low a symmetry the axes are the conductivity's principal ones, which are found anew at each doping and temperature.", "While one sign of carrier conducts, the coefficient depends on how the relaxation time changes with energy, and not on its length. The second set of values has scattering in proportion to the density of states, which in doped crystals missed measurements by more, nearly always falling short, and sometimes had the wrong sign.", "Doping only moves the Fermi level in the static crystal's bands, which is crude at 10²¹ per cm³. Phonon drag and polarons are left out, and whether the crystal can be so doped or so heated isn't calculated.", "The remaining notes are on the crystal's structure and ground state.", "The gap of a halide in r²SCAN+rVV10 is typically 25 to 35% too narrow, by our tests."], "caution": "Some of these results are doubtful; see the notes after them.", "structure": {"cell": {"a": 5.563, "b": 7.283, "c": 9.018, "alpha": 86.27, "beta": 72.08, "gamma": 79.37}, "sites": [["Ta", "2i", 0.1703, 0.3708, 0.2168], ["Sb", "2i", 0.4792, 0.2258, 0.6756], ["F", "2i", 0.0158, 0.7821, 0.8334], ["F", "2i", 0.0785, 0.3318, 0.4304], ["F", "2i", 0.2181, 0.5311, 0.0445], ["F", "2i", 0.1726, 0.4281, 0.7135], ["F", "2i", 0.2182, 0.9443, 0.3483], ["F", "2i", 0.283, 0.0619, 0.6421], ["F", "2i", 0.3485, 0.5751, 0.2842], ["F", "2i", 0.3743, 0.1916, 0.8914], ["F", "2i", 0.4326, 0.6917, 0.5305], ["F", "2i", 0.4838, 0.2207, 0.166]], "relaxed_in": "r²SCAN+rVV10", "starting_structure": "a guess, made by putting other elements into another crystal's structure, and relaxing or resizing it with learned potentials"}, "values": {"net_doping_per_cm3": [1e+18, 1e+19, 1e+20, 1e+21], "seebeck_coefficient_microvolt_per_K": {"300 K": [774, 576, 379, 192], "600 K": [876, 678, 480, 285], "900 K": [918, 719, 521, 324]}, "seebeck_coefficient_with_scattering_by_density_of_states_microvolt_per_K": {"300 K": [716, 517, 319, 126], "600 K": [834, 635, 438, 246], "900 K": [899, 700, 502, 308]}, "seebeck_coefficient_by_axis_microvolt_per_K": {"best conducting": {"300 K": [776, 578, 381, 199], "600 K": [892, 694, 496, 302], "900 K": [930, 732, 533, 336]}, "second": {"300 K": [757, 558, 361, 168], "600 K": [840, 641, 443, 247], "900 K": [882, 683, 485, 288]}, "third": {"300 K": [838, 639, 440, 234], "600 K": [874, 676, 477, 278], "900 K": [915, 716, 518, 320]}}, "conductivity_over_relaxation_time_1e18_per_ohm_m_s": {"300 K": [0.0013, 0.013, 0.13, 1.1], "600 K": [0.00074, 0.0073, 0.073, 0.69], "900 K": [0.00058, 0.0058, 0.058, 0.56]}, "conductivity_over_relaxation_time_by_axis_1e18_per_ohm_m_s": {"best conducting": {"300 K": [0.0023, 0.023, 0.23, 1.9], "600 K": [0.0014, 0.014, 0.14, 1.3], "900 K": [0.0012, 0.012, 0.12, 1.2]}, "second": {"300 K": [0.0014, 0.014, 0.13, 1.1], "600 K": [0.00059, 0.0059, 0.059, 0.54], "900 K": [0.00039, 0.0039, 0.039, 0.37]}, "third": {"300 K": [0.00032, 0.0032, 0.032, 0.33], "600 K": [0.00022, 0.0022, 0.022, 0.21], "900 K": [0.00017, 0.0017, 0.017, 0.16]}}, "fermi_level_below_the_valence_band_top_eV": {"300 K": [-0.19, -0.13, -0.07, 0.0], "600 K": [-0.43, -0.31, -0.19, -0.07], "900 K": [-0.69, -0.51, -0.33, -0.15]}, "conductivity_mass_in_electron_masses": {"300 K": [21, 21, 21, 25], "600 K": [38, 38, 39, 41], "900 K": [49, 49, 49, 50]}, "seebeck_mass_in_electron_masses": {"300 K": [8.8, 8.8, 8.8, 9.0], "600 K": [9.7, 9.7, 9.7, 9.7], "900 K": [8.9, 8.9, 8.9, 8.8]}, "highest_power_factor_over_relaxation_time_1e10_W_per_m_K2_s": {"300 K": 4.1, "600 K": 5.6, "900 K": 5.9}, "doping_at_that_power_factor_per_cm3": {"300 K": 1e+21, "600 K": 1e+21, "900 K": 1e+21}, "seebeck_coefficient_at_that_power_factor_microvolt_per_K": {"300 K": 192, "600 K": 285, "900 K": 324}, "gap_of_these_bands_eV": 5.94}, "ground_state": {"method": "r²SCAN+rVV10", "program": "dft", "energy_above_hull_meV_per_atom": 2, "magnetic_order": "none"}, "notes_on_the_results": {"notes": ["The holes are so heavy that they may hop rather than move in bands, which the calculation assumes.", "The bands have a gap of 5.94 eV, against a gap of 5.94 eV without spin–orbit coupling.", "Within 0.3 eV of their top, the valence bands have maxima at the zone-boundary point k = (0, 0, 0.5) (one valley), at Γ (one valley, 0.05 eV lower), at the zone-boundary point k = (0, 0.5, 0) (one valley, 0.08 eV lower), at the zone-boundary point k = (0, 0.5, 0) (one valley, 0.09 eV lower) and further off at other points. Here k is in the reciprocal axes of the conventional cell. Valleys with a barrier of under 15 meV between them count as one. Where two bands cross, the interpolation can make the crossing look like a valley.", "The sums count the calculated bands' states within 1.2 eV of the band edges, with BoltzTraP2's limit on the Fermi function's argument (fd._FD_XMAX) set to 60. For the second set, our script finds the mean squared velocity at each energy in bins of 0.005 meV, on up to eight randomly shifted k-meshes.", "BoltzTraP2 interpolated the bands from 738 k-points that symmetry leaves distinct, and misses further points near the edges by about 1 meV. The crystal's lattice planes lie up to 8.6 Å apart, so each k-point near a band edge was put on a line of 16 across the zone, at right angles to those planes. As a check, the sums were repeated with lines of half as many, and with a Fourier series that is smoother from one line to the next, each time with other random shifts. That changes the given tables of Seebeck coefficients and conductivities by 3% or less, with a coefficient's size taken as at least 86 μV/K and at most 500.", "The highest power factor is sought among the dopings of 10¹⁷ to 10²¹ per cm³ that give the coefficient the carriers' own sign, and leave the Fermi level within 0.5 eV of the gap. At 300, 600 and 900 K it is still rising at one of those limits.", "The remaining notes are on the crystal's structure and ground state.", "The crystal's relaxation moved far from the starting structure."]}, "run_times": {"this_property": ["r²SCAN single point (24 atoms, 32 k-points): 22 s on 4 vCPUs (AMD EPYC).", "r²SCAN single point (24 atoms, 120 k-points): 14 s on 16 vCPUs (AMD EPYC).", "r²SCAN single point with band energies, 2 runs (24 atoms, 32 k-points): 9 s (bands at 14 k-points) and 21 s (bands at 130 k-points) on 16 vCPUs (AMD EPYC).", "r²SCAN+SOC single point with band energies, 2 runs (24 atoms, 32 k-points): 69 s (bands at 64 k-points) and 93 s (bands at 62 k-points) on 16 vCPUs (Intel Xeon).", "r²SCAN+SOC single point with band energies, 4 runs (24 atoms, 32 k-points): from 93 s to 2.2 min (both of those: bands at 162 k-points) on 16 vCPUs (Intel Xeon), summing to 7.7 min.", "BoltzTraP2, band interpolation and Boltzmann transport, 3 runs (24 atoms, 32 bands): from 24 s (370 irreducible k-points) to 51 s (738 irreducible k-points) on 4 vCPUs (AMD EPYC), summing to 2.0 min.", "BoltzTraP2, band interpolation and search for valleys (24 atoms, 32 bands, 94 irreducible k-points): 2 s on 4 vCPUs (AMD EPYC).", "Together these used 3.1 vCPU-hours."]}}